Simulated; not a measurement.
{"material": "amorphous Al₅₃B₄₀Si₇ oxide", "nominal_atomic_percent": {"Al": 20.91, "B": 15.78, "O": 60.55, "Si": 2.76}, "how_its_cells_were_made": "The learned potential PET-MAD-S 1.6 cooled 6 melts of about 99 atoms (starting temperature 3400 to 3800 K) at 94 to 100 K/ps, with its pressure corrected to DFT's, to 45% of their starting temperature, and then to 300 K in a few ps. VASP, in r²SCAN+rVV10 without spin, then relaxed each glass's atoms and volume at 0 K. Springs kept the hot anions from pairing. So fast a quench leaves more disorder than a real glass has, and the composition may really crystallise or unmix.", "cell": "Number 1 of 6. One cell's values scatter about the glass's.", "atoms_in_the_cell": {"Al": 21, "B": 15, "O": 60, "Si": 3}, "structure": {"method": "A learned potential's quench, last relaxed in r²SCAN+rVV10 by our DFT code.", "cubic_cell_side_angstrom": 10.501, "positions_angstrom": {"Al": [[7.9, 5.64, 9.27], [7.77, 2.81, 8.18], [9.69, 6.82, 5.93], [2.55, 7.87, 9.51], [5.97, 1.56, 0.22], [10.3, 3.68, 8.89], [5.26, 6.6, 0.24], [1.27, 1.3, 0.37], [3.35, 5.78, 2.89], [4.47, 2.38, 4.78], [6.83, 0.31, 8.01], [0.44, 9.64, 5.28], [1.61, 3.92, 0.79], [2.28, 2.59, 6.57], [10.31, 6.45, 0.53], [7.24, 2.1, 5.08], [4.94, 6.28, 8.12], [0.87, 8.67, 1.83], [6.67, 7.82, 5.89], [0.3, 5.91, 3.08], [2.06, 7.94, 6.65]], "B": [[7.44, 3.18, 2.22], [9.32, 2.31, 3.69], [8.28, 8.22, 7.94], [2.43, 3.61, 8.71], [3.43, 1.68, 9.36], [7.54, 5.45, 1.4], [4.64, 8.98, 7.72], [5.14, 9.28, 0.37], [9.13, 4.48, 4.55], [3.28, 10.43, 5.53], [0.41, 6.26, 8.25], [3.14, 2.92, 2.29], [3.35, 8.22, 1.58], [5.62, 10.18, 4.83], [0.04, 0.36, 2.61]], "O": [[8.09, 4.05, 5.28], [0.21, 9.85, 3.53], [7.87, 2.36, 3.28], [8.01, 4.43, 2.22], [10.01, 10.38, 6.54], [3.64, 8.96, 0.4], [6.6, 9.27, 4.97], [7.83, 9.43, 8.24], [7.13, 4.32, 7.48], [5.88, 8.23, 0.04], [6.25, 5.76, 1.42], [3.19, 3.73, 5.55], [7.05, 1.54, 9.29], [0.5, 7.94, 5.66], [2.16, 9.68, 5.81], [6.59, 2.72, 1.32], [1.27, 7.35, 8.21], [9.04, 1.64, 5.01], [2.63, 4.19, 9.87], [3.1, 4.27, 1.96], [5.18, 10.19, 7.87], [2.91, 6.46, 6.33], [10.27, 5.76, 7.16], [3.92, 2.33, 3.16], [5.41, 7.86, 7.26], [4.45, 2.04, 10.09], [1.37, 3.75, 7.84], [4.43, 5.61, 4.22], [6.16, 5.88, 9.3], [3.29, 8.71, 7.97], [0.2, 5.56, 9.43], [9.93, 3.61, 3.88], [6.79, 6.18, 5.42], [2.12, 2.3, 1.58], [1.18, 7.81, 0.22], [3.24, 2.54, 8.17], [3.4, 1.27, 5.78], [9.56, 5.82, 4.45], [0.45, 2.77, 10.3], [5.88, 3.37, 5.22], [8.37, 7.87, 6.52], [2.49, 8.68, 2.48], [0.9, 1.93, 5.85], [5.57, 10.47, 0.77], [3.83, 6.63, 9.46], [4.94, 5.15, 6.76], [7.23, 1.59, 6.84], [0.49, 5.08, 1.49], [5.82, 1.01, 4.62], [9.55, 2.39, 7.69], [0.51, 10.45, 1.33], [10.23, 7.37, 2.18], [8.61, 3.99, 9.32], [8.6, 7.2, 8.76], [3.93, 6.96, 1.65], [2.39, 0.84, 9.64], [8.47, 6.03, 0.51], [1.86, 6.04, 3.69], [10.07, 1.58, 2.74], [4.31, 9.71, 5.01]], "Si": [[3.73, 5.3, 5.61], [9.97, 1.48, 6.38], [6.59, 4.69, 6.0]]}}, "density": {"method": "The volume that VASP's r²SCAN+rVV10 gave after the learned potential's quench.", "known_error": "It was 4% from the measured density (root mean square) in 45 oxide glasses and dense films.", "g_per_cm3": 2.54}, "thermal_conductivity": {"method": "Calculated by the harmonic theory of Allen and Feldman, in r²SCAN+rVV10 without spin, by our plane-wave PAW DFT code. That relaxed the cell's atoms again at its volume, to 0.003 eV/Å, and found its force constants by perturbation theory, at 500 eV and Γ. They were interpolated to 4×4×4 wavevectors, with the long-ranged forces of the Born charges. A mode's diffusivity sums its couplings to the others by the heat flux, and we gave that sum's delta function a Gaussian's standard deviation of 1.7 meV, which is four spacings of the lower half of the modes. The modes have Bose–Einstein statistics, and the structure is frozen at every temperature. Anharmonicity, the long free paths of sound waves, any electrons' heat and a film's interfaces are left out.", "known_error": "It usually reads low, and it failed its check on films. For about 55 bulk oxide glasses at room temperature, it gave a median 0.8 of the measured value, and 0.65 to 1.1 for eight in ten. About a quarter of those were measured as diffusivities, which we multiplied by our own heat capacities. For 19 oxide and nitride films the median was 0.8 too, but that range was 0.5 to 1.6, and it predicted the changes between one laboratory's films no better than assuming none. In–Zn and In–Ga–Zn oxides read 0.45 to 0.75, and no oxide of Hf or Zr could be checked. Other temperatures are nearly unchecked, and the cold values can be much lower still, as Si₃N₄'s was at 100 K.", "at_300_k_w_per_m_k": 0.929, "along_x_y_and_z_at_300_k_w_per_m_k": [0.925, 1.01, 0.854], "by_temperature_w_per_m_k": {"100 K": 0.396, "150 K": 0.59, "200 K": 0.738, "250 K": 0.847, "300 K": 0.929, "400 K": 1.04, "500 K": 1.1, "600 K": 1.15}}, "dielectric_response": {"method": "Perturbation theory in r²SCAN+rVV10 by our DFT code, on a shifted 2×2×2 mesh, with the ions' part from the harmonic modes at Γ. One soft mode can dominate that part in a cell.", "known_error": "These weren't themselves checked against measurements. In 356 oxide cells both constants were a median 2% above those of a method in VASP, whose static constant erred by about 25% against measured oxides. That one was 1.6 to 1.8 times too high for five of nine films with much La or Zr, and only 0.4 to 0.6 of the four highest measured constants, those of Nb₂O₅, SrTa₂O₆, LaLuO₃ and a bismuth borate.", "electronic_dielectric_constant": 2.45, "static_dielectric_constant": 5.81, "mean_born_charges_e": {"Al": 2.77, "B": 2.13, "O": -1.66, "Si": 3.2}}, "run_times": ["r²SCAN+rVV10 relaxation, perturbation theory with a field and Allen–Feldman sums in our DFT code (99 atoms): 309 s on 16 vCPUs (AMD EPYC)."]}